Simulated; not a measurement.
{"formula": "Sc2Fe5C4", "space_group": "Fmmm", "property": "orbital make-up of the electronic states", "method": {"name": "r²SCAN, with Löwdin's projections of the states", "program": "our DFT code", "known_error": "In our tests on 61 crystals, our DFT code and VASP agreed within 0.05 eV on a centre and 1 point on a share nine times in ten, but another choice of orbitals often changes a share by 10 to 60% of itself, and typically moves a centre by 0.1 eV, or by 0.3 for an early metal's d and 0.7 for a metal's p."}, "notes": ["Our DFT code projects the states on free atoms' orbitals, made orthogonal by Löwdin's method, and our own script averages over energy, so counts and shares are approximate.", "A shell's centre is the mean energy of the middle 80% of its filled states, over all its element's atoms, and its marks are the means around their 10% and 90% points. Its count includes its share of the bonds, so a formally empty shell has one too.", "Energies are from the Fermi level, and states are counted down to −12 eV, or −17 for Sc 3d and C 2p. A shell may have gaps between its marks, so its centre is a mean and needn't be a level. Weight in a distant band can pull a mark far out, and the centre too.", "Densities of states are of both spins, and are converged to about 5%, except beside narrow peaks and in dips. Those at the Fermi level are averaged over about 0.1 eV, so beside a steep edge they take in its tail.", "The rest of the states lies in shells that aren't named, such as most elements' outer s, or in no orbital, as between the atoms. Most metals' empty p shells aren't projected on, so their neighbours' counts and shares take in part of that weight.", "The d shell of Sc is wide enough to take in part of the neighbours' states, so its weight in the filled states and at the Fermi level can be too high.", "The remaining notes are on the crystal's structure and ground state.", "r²SCAN puts the magnetic metals Cr, Fe and Co too low in energy beside many of their compounds, so one that has been made can seem unstable, most of all where that element is among its competing phases.", "r²SCAN can give a metal moments that are too large, or that the real one lacks, and can choose the wrong order."], "caution": "The crystal's structure or ground state is in some doubt; see the notes after the results.", "structure": {"cell": {"a": 4.783, "b": 9.418, "c": 9.988}, "sites": [["Sc", "8i", 0, 0, 0.3456], ["Fe", "4a", 0, 0, 0], ["Fe", "8e", 0.25, 0.25, 0], ["Fe", "8f", 0.25, 0.25, 0.25], ["C", "16m", 0, 0.1492, 0.1391]], "relaxed_in": "r²SCAN", "starting_structure": "a calculated one from the Open Quantum Materials Database"}, "values": {"filled_shells": {"Sc 3d": {"electrons_per_atom": 1.9, "centre_eV": -2.69, "lower_mark_eV": -8.0, "upper_mark_eV": -0.3}, "Fe 3d": {"electrons_per_atom": 6.6, "centre_eV": -2.95, "lower_mark_eV": -5.8, "upper_mark_eV": -0.9}, "C 2p": {"electrons_per_atom": 3.4, "centre_eV": -5.34, "lower_mark_eV": -7.1, "upper_mark_eV": -2.9}}, "states_at_the_fermi_level_per_eV_per_atom": 0.69, "mean_states_per_eV_per_atom_in_ranges_from_the_fermi_level": {"−1.5 to 0 eV": 0.56, "−0.3 to 0 eV": 0.55, "0 to 0.3 eV": 0.73, "0 to 1.5 eV": 0.76}, "shares_at_the_fermi_level_percent": {"Fe 3d": 61, "Sc 3d": 25, "C 2p": 7, "the rest": 7}, "states_at_the_fermi_level_per_eV_per_atom_of_its_element": {"Sc 3d": 0.94, "Fe 3d": 0.92, "C 2p": 0.14}}, "ground_state": {"method": "r²SCAN", "program": "our DFT code", "energy_above_hull_meV_per_atom": 192, "magnetic_order": "ferrimagnetic", "kind_of_order_is_decided_in_this_method": false}, "notes_on_the_results": {"notes": ["Within 1.5 eV of the Fermi level the density of states, per eV and atom and averaged over about 0.1 eV, is highest (1.01) at +1.40 eV. Within 1.5 eV of the Fermi level it is lowest (0.34) at −0.40 eV.", "The remaining notes are on the crystal's structure and ground state.", "The magnetic order is undecided, since the lowest states are too close to rank with confidence."]}, "run_times": {"this_property": ["Our DFT code, r²SCAN single point with density of states (11 atoms, 9×9×9 k-mesh, 17×17×17 k-mesh for the density of states, spin-polarised): 93 s on 16 vCPUs (AMD EPYC)."]}}